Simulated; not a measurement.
{"formula": "InN", "space_group": "P6_3mc", "property": "Pockels effect", "method": {"name": "r²SCAN perturbation theory for χ⁽²⁾, the Raman tensors, the Born charges and the vibrations at Γ, in a clamped cell at 0 K and at low optical frequency", "program": "The DFT code, with our own scripts for combining those by Veithen, Gonze and Ghosez's formula", "known_error": "The error of these figures isn't known, since our tests against measurement counted no such run."}, "caution": "Some of these results are doubtful; see the notes after them.", "values": {"largest_r_pm_per_V": null, "largest_n3r_pm_per_V": null, "largest_n3r_over_the_permittivity_along_the_field_pm_per_V": null}, "structure": {"cell": {"a": 3.548, "c": 5.722}, "sites": [["In", "2b", "1/3", "2/3", 0], ["N", "2b", "1/3", "2/3", 0.3794]], "relaxed_in": "r²SCAN", "starting_structure": "a measured one from the Crystallography Open Database"}, "ground_state": {"method": "r²SCAN", "program": "dft", "energy_above_hull_meV_per_atom": 0, "magnetic_order": "none"}, "notes_on_the_results": {"notes": ["This run failed a check, so its figures are only in these notes, as calculated, and aren't given as values. In r²SCAN the gap is only 0.07 eV, which is too small for us to rely on a response of third order. In r²SCAN the least direct gap is only 0.07 eV, which is too small for us to rely on a response of third order. In r²SCAN the gap is only 0.07 eV, which is too small for us to rely on the response to a field.", "The electrons' response keeps r²SCAN's own gap, which is about 0.1 eV on its k-mesh, though a mesh can miss the band edges. The cell is clamped, as above its acoustic resonances, so the part that a piezoelectric strain adds is left out.", "r in pm/V, with its electrons' and its ions' parts in brackets, and x along a and z along c: r₅₁ = −310 (−307, −3.15), r₃₃ = −304 (−304, +0.43), r₁₃ = −302 (−293, −8.77), and symmetry gives the rest.", "The largest coefficient for any polarisation of the light and direction of the field is 433 pm/V, for light polarised at θ = 47° from z, at any φ, and a field at θ = 46° and at the light's φ. The clamped permittivity along that field is 17.2.", "Of that coefficient, taken as positive, the electrons give +427 pm/V and the ions +5.39. The ions' largest parts come from the vibrations at 442 cm⁻¹ (+3.15 pm/V, with its kinetic energy 89% on N and 11% on In) and 469 cm⁻¹ (+2.25 pm/V, with 89% on N and 11% on In).", "The electrons' refractive index n at low frequency is 3.466 for light polarised across c and 3.386 along it. A field E changes the refractive index n by −n³rE/2.", "The product n³r reaches 17420 pm/V, for about the same light and field as r.", "The ratio of n³r to the clamped permittivity along the field reaches 1016 pm/V, for about the same light and field as r.", "The k-points, the basis and the real-space grids leave an error of up to about 18% of the largest entry of χ⁽²⁾ or of the Raman tensors. That is the program's own bound, whose part from the k-points was 2 to 25 times the true error in our tests.", "The remaining notes are on the crystal's structure and ground state.", "In r²SCAN, a gap as narrow as this crystal's is often half the real one, or less."]}, "run_times": {"this_property": ["r²SCAN DFPT Raman tensors and χ⁽²⁾ with their ground state, 2 runs (4 atoms, 3,240-point k-mesh for the field's response in a reduced basis): 3.9 min (486 k-points) and 7.5 min (196 k-points) on 16 vCPUs.", "r²SCAN DFPT Γ-point phonons, permittivity and Born charges with their ground state (4 atoms, 847 k-points, 4,800-point k-mesh for the field's response in a reduced basis): 77 s on 16 vCPUs (Intel Xeon).", "Together these used 3.4 vCPU-hours."]}}